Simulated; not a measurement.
{"formula": "K3Na3ScCl8", "space_group": "R-3m", "property": "effective masses", "method": {"name": "r²SCAN+rVV10 without spin–orbit coupling or phonons, as the bare bands' conductivity masses, averaged over each edge's carriers at 300 K", "program": "The DFT code and BoltzTraP2 26.3.1"}, "notes": ["A carrier's mass is the harmonic mean over directions.", "The distance to the next band is the least at one k-point, among the states within 0.1 eV of the edge.", "The masses are averaged over magnetic domains.", "The moments are held in their order, which a real crystal may have lost at 300 K. Another order, even of nearly the same energy, can halve or double a heavy mass.", "Values are capped at 50 mₑ. A heavier mass is only rough, and the interpolation's noise can make it far too light.", "The remaining notes are on the crystal's structure and ground state.", "Without a U, the gap in r²SCAN+rVV10 of a compound with moments on an open d shell can be several times too narrow.", "r²SCAN+rVV10 can choose the wrong magnetic order, or give one to a crystal that really has none."], "caution": "Some of these results are doubtful; see the notes after them.", "structure": {"cell": {"a": 8.141, "c": 20.988}, "sites": [["K", "9d", 0.5, 0, 0.5], ["Na", "9e", 0.5, 0, 0], ["Sc", "3a", 0, 0, 0], ["Cl", "6c", 0, 0, 0.2597], ["Cl", "18h", 0.1576, 0.8424, 0.0678]], "relaxed_in": "r²SCAN+rVV10", "starting_structure": "a calculated one from the Alexandria database"}, "values": {"electron_mass_mₑ": 14, "electron_density_of_states_mass_mₑ": 7.6, "effective_density_of_conduction_states_at_300_K_per_cm3": 5.3e+20, "distance_to_the_next_conduction_band_of_its_spin_eV": 0.0, "hole_mass_mₑ": 29, "hole_masses_by_direction_mₑ": {"in the ab plane": 23, "along c": "over 50"}, "hole_density_of_states_mass_mₑ": 10, "effective_density_of_valence_states_at_300_K_per_cm3": 8.1e+20, "distance_to_the_next_valence_band_of_its_spin_eV": "over 3"}, "ground_state": {"method": "r²SCAN+rVV10", "program": "dft", "energy_above_hull_meV_per_atom": 51, "magnetic_order": "antiferromagnetic", "kind_of_order_is_decided_in_this_method": false}, "notes_on_the_results": {"notes": ["Holes: 23.4 mₑ in the ab plane and 52 along c, with a harmonic mean of 28.7. Their density-of-states mass, with all bands and valleys, is 10.1 mₑ. At the edge's own wavevector, the next band of its spin lies 5.36 eV lower. Among the states within 0.1 eV of the edge, that vertical distance falls to about 5.13 eV.", "The gap of these bands, 0.70 eV, is well under HSE06's, 1.67, so their edges may be other states than the real ones, or have other shapes.", "The magnetic cell is twice as large as the crystal's primitive cell. That folds the bands, so the next band can be the same one, brought from another wavevector.", "The remaining notes are on the crystal's structure and ground state.", "The magnetic order is undecided, since the lowest states are too close to rank with confidence. The spins lie 8.1 Å or more apart and hardly couple, so they would be paramagnetic at all but the lowest temperatures."], "on_the_method": {"known_error": "We have no test on magnets or on bands as narrow as its electrons' and holes', whose masses depend strongly on the functional, and whose real carriers often hop as small polarons."}}, "run_times": {"this_property": ["r²SCAN+rVV10 single point with band energies, 5 runs (30 atoms, 64 k-points, spin-polarised): from 22 s (bands at 25 k-points) to 4.5 min (bands at 320 k-points) on 16 vCPUs, summing to 8.8 min.", "BoltzTraP2, band interpolation and Boltzmann transport (30 atoms, 10 bands, 213 irreducible k-points): 3 s on 4 vCPUs (AMD EPYC).", "Together these used 2.4 vCPU-hours."]}}